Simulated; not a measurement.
{"material": "amorphous SiO₂/largely crystalline HfO₂ with an oxide layer of 50% Bi and 50% Ca", "family": "dipole layers between amorphous silica and largely crystalline hafnia", "design": {"dopant": "Ca", "codopant": "Bi", "share": 50}, "added_cations_1e14_per_cm2": {"Bi": 3.63, "Ca": 3.63}, "method": "Learned potentials made this structure. NEP89 quenched the two films, and PET-MAD relaxed them, and then, with every mass set to 25 u, melted the middle of the stack at 5000 K, held it at 3200 K for 4.5 ps, cooled it to 1400 K in 9 ps and then to 100 K, and relaxed it. r²SCAN at 500 eV (PAW, Γ point, dipole correction) then relaxed it for up to 12 steps, towards 0.12 eV/Å. Atoms tagged 0 stayed where the potentials put them, and those tagged 2 moved as one body. The undoped stacks' and crystalline oxides' values were calculated beforehand in the DFT code, with the same PAW files. A threshold shift is the vacuum step of a blank, which is the same stack with a layer of HfO₂, less this stack's.", "check_against_measurements": "This method missed its check: for six elements, differences between mean shifts were 0.32 V off, where 0.25 was allowed and predicting no change gives 0.44. That supports a large change's direction, and not its size. The other quantities are unchecked. No measured shift was compared for Bi. No measured shift was compared for Ca.", "limits": "There is no silicon channel, gate metal or fixed charge, and the layer was put at the interface by hand. The potentials have no explicit long-range electrostatics. PET-MAD's energies favour large dipoles more than r²SCAN's do, so it probably exaggerates differences between layers. The slab's free faces can set its gap. The melt's height is fixed by an assumed volume for each oxide, which the added thickness mostly repeats.", "note": "This is one small glass. Its step scatters from glass to glass by 0.6 to 1.2 V, depending on the layer, so only the mean of many is a prediction. A state's shares are as the DFT code divides it among the atoms, and another division would give other shares.", "zero_of_the_shifts": "The blank only adds HfO₂ to HfO₂, which should shift nothing, yet its vacuum step lies 0.26 ± 0.05 V from that of the stack with no layer, for an unknown cause. So the zero of these shifts is unsure by about that much, and those from the blank were mostly more negative than the measured ones.", "threshold_shift_of_all_cells_V": {"mean": -0.897, "standard_error": 0.081, "cells": 127, "mean_from_the_stack_with_no_layer": -0.626}, "r2SCAN": {"vacuum_step_hafnia_less_silica_eV": -1.096, "slab_gap_eV": 3.565, "highest_filled_state_shares": {"O": 0.82, "Si": 0.0, "Hf": 0.04, "Bi": 0.13, "Ca": 0.0}, "lowest_empty_state_shares": {"O": 0.43, "Si": 0.03, "Hf": 0.01, "Bi": 0.53, "Ca": 0.0}, "threshold_shift_V": -0.474, "largest_force_left_eV_per_angstrom": 0.081, "dopants": {"Bi": {"effective_coordination_number": 4.04, "oxygen_bond_angstrom": 2.223, "share_of_its_oxygens_on_Si": 0.27, "share_of_its_oxygens_on_Hf": 0.73}, "Ca": {"effective_coordination_number": 5.23, "oxygen_bond_angstrom": 2.324, "share_of_its_oxygens_on_Si": 0.42, "share_of_its_oxygens_on_Hf": 0.68}}, "Si_O_Si_bridges": 42, "oxygens_on_one_Si": 12, "O_O_bonds": 0}, "structure_from_the_learned_potentials": {"cell_angstrom": [10.5, 10.5, 29.0], "elements": "O Si Si O O Si Si O O Si O O O O O O Si Si O O O O O Si O O O O O Si O O Si Si Si O O O O O Si O Si O O Si O Si O O O O O O Si Si Si O Si O Si O O O O O Si Si Si O O O O O O O Hf O O Hf Hf O Hf O Hf O O Hf O O O Hf O O Hf O Hf O O Hf O O O O Hf O O O Hf Hf O O O Hf O Hf O Hf O O O Hf O Hf O Hf O O O Hf O O Hf O O Hf O Hf O O O Hf O O Bi Bi Bi O O Bi Ca O O O Ca O O Ca O O O Ca", "tags": "011101101001001000001100111100000101100011010011010001100011010011011000122121121211212112122221111211222212211222212111211221121211122122112122111111111111111111", "positions_angstrom": [[3.617, 1.126, 7.301], [9.452, 10.376, 16.144], [7.57, 0.377, 11.654], [5.25, 8.182, 14.75], [2.63, 7.328, 5.474], [6.761, 4.777, 10.763], [1.525, 1.749, 10.797], [6.095, 4.151, 5.711], [6.819, 4.621, 12.342], [1.507, 3.139, 6.097], [9.418, 0.23, 5.928], [1.955, 8.145, 9.994], [2.141, 4.634, 5.858], [0.182, 6.115, 5.92], [6.016, 3.36, 10.21], [10.441, 2.784, 5.765], [6.279, 2.517, 5.901], [1.749, 6.162, 6.25], [7.219, 9.412, 6.78], [8.988, 1.961, 7.851], [2.406, 8.416, 12.889], [8.275, 9.421, 11.97], [2.459, 2.173, 5.2], [8.832, 9.543, 6.881], [4.395, 4.114, 14.079], [4.534, 8.214, 11.104], [8.738, 6.986, 11.01], [1.537, 3.296, 11.415], [9.32, 8.074, 6.484], [2.61, 7.685, 8.57], [4.846, 8.746, 6.241], [6.202, 2.205, 7.5], [6.778, 5.261, 6.702], [9.157, 8.082, 12.103], [9.443, 6.507, 6.856], [8.222, 0.941, 10.275], [1.867, 0.672, 11.923], [1.699, 2.822, 7.692], [9.465, 6.393, 8.488], [7.808, 2.2, 5.45], [0.908, 4.786, 11.743], [6.008, 6.142, 10.362], [3.26, 8.761, 6.017], [0.24, 5.277, 10.346], [5.09, 1.649, 5.185], [9.194, 1.832, 6.226], [2.83, 1.671, 9.794], [1.806, 7.674, 11.528], [9.324, 9.931, 8.379], [8.249, 4.656, 10.131], [3.969, 6.852, 8.883], [2.619, 8.9, 7.495], [6.53, 4.688, 8.201], [0.283, 8.294, 11.912], [7.545, 1.418, 14.559], [3.077, 2.262, 8.328], [6.088, 8.315, 7.147], [6.265, 6.781, 6.657], [9.304, 5.842, 9.968], [6.918, 2.879, 14.867], [3.602, 1.123, 5.67], [6.48, 0.287, 14.912], [8.343, 5.433, 6.357], [1.749, 6.509, 7.858], [9.273, 7.555, 13.653], [10.487, 4.8, 13.02], [5.746, 3.326, 8.578], [9.347, 0.935, 9.1], [5.154, 7.427, 9.87], [5.972, 8.356, 8.78], [3.092, 10.142, 5.167], [4.138, 3.494, 8.428], [6.925, 9.543, 20.207], [0.341, 7.882, 21.809], [0.39, 9.633, 23.764], [8.945, 1.234, 15.382], [1.756, 9.632, 22.289], [1.829, 7.045, 15.17], [4.079, 1.412, 13.634], [7.004, 2.625, 22.308], [0.417, 8.022, 19.652], [5.593, 0.88, 21.819], [5.973, 9.312, 16.141], [4.009, 1.28, 18.906], [9.596, 4.376, 23.4], [1.862, 8.158, 18.183], [8.448, 9.629, 23.829], [0.102, 4.197, 19.589], [1.133, 6.103, 20.016], [8.116, 4.375, 22.021], [7.901, 1.393, 12.934], [7.004, 6.126, 22.307], [3.191, 9.63, 23.824], [8.45, 6.129, 23.829], [1.755, 2.631, 22.286], [9.616, 9.711, 20.002], [8.233, 9.442, 18.54], [4.25, 5.815, 16.227], [7.054, 5.548, 15.524], [7.008, 9.627, 22.303], [1.64, 9.718, 20.174], [6.556, 8.172, 17.934], [5.634, 2.625, 23.78], [5.589, 4.374, 21.821], [1.754, 6.132, 22.289], [2.87, 7.882, 22.005], [9.058, 4.666, 18.548], [8.119, 7.877, 22.016], [9.594, 7.878, 23.399], [5.537, 4.505, 19.652], [4.219, 9.713, 16.906], [5.59, 7.871, 21.821], [8.449, 2.625, 23.833], [9.597, 0.878, 23.398], [5.635, 6.123, 23.78], [2.966, 9.888, 18.408], [0.339, 4.38, 21.808], [5.692, 0.747, 19.692], [6.882, 0.557, 18.096], [6.754, 6.129, 20.145], [0.392, 2.631, 23.765], [2.687, 2.66, 18.208], [6.475, 2.655, 20.083], [4.338, 4.379, 23.402], [5.634, 9.627, 23.77], [5.608, 7.851, 19.718], [4.342, 6.471, 19.185], [2.873, 0.879, 22.003], [9.526, 2.394, 19.702], [4.338, 7.878, 23.402], [6.268, 4.214, 17.798], [4.407, 9.457, 19.757], [0.262, 0.874, 19.636], [2.869, 4.384, 22.005], [0.39, 6.129, 23.766], [5.622, 4.294, 15.858], [0.344, 0.885, 21.807], [4.339, 0.878, 23.4], [1.564, 2.558, 20.135], [1.219, 4.036, 17.908], [8.121, 0.878, 22.013], [0.699, 8.222, 14.189], [3.192, 2.63, 23.816], [3.192, 6.132, 23.821], [2.822, 2.77, 14.52], [3.937, 10.212, 12.23], [2.688, 6.03, 17.883], [1.622, 0.882, 18.024], [9.343, 7.701, 18.48], [3.872, 6.656, 14.28], [8.416, 5.213, 13.77], [3.709, 2.885, 16.435], [5.974, 0.486, 11.571], [3.711, 4.092, 19.117], [8.024, 2.652, 18.114], [0.212, 9.727, 15.35], [8.238, 9.298, 16.34], [5.679, 2.71, 12.638], [2.014, 6.081, 11.861], [9.644, 0.325, 17.711], [0.215, 1.385, 9.871], [7.853, 6.186, 17.596]]}, "structure_after_r2SCAN": {"cell_angstrom": [10.5, 10.5, 29.0], "elements": "O Si Si O O Si Si O O Si O O O O O O Si Si O O O O O Si O O O O O Si O O Si Si Si O O O O O Si O Si O O Si O Si O O O O O O Si Si Si O Si O Si O O O O O Si Si Si O O O O O O O Hf O O Hf Hf O Hf O Hf O O Hf O O O Hf O O Hf O Hf O O Hf O O O O Hf O O O Hf Hf O O O Hf O Hf O Hf O O O Hf O Hf O Hf O O O Hf O O Hf O O Hf O Hf O O O Hf O O Bi Bi Bi O O Bi Ca O O O Ca O O Ca O O O Ca", "tags": "011101101001001000001100111100000101100011010011010001100011010011011000122121121211212112122221111211222212211222212111211221121211122122112122111111111111111111", "positions_angstrom": [[3.617, 1.126, 7.301], [9.512, 10.01, 16.015], [7.548, 0.19, 11.54], [5.67, 7.516, 14.535], [2.63, 7.328, 5.474], [6.78, 4.73, 10.733], [1.588, 1.588, 10.789], [6.095, 4.151, 5.711], [6.868, 4.531, 12.304], [1.507, 3.139, 6.097], [9.418, 0.23, 5.928], [1.971, 8.146, 9.984], [2.141, 4.634, 5.858], [0.182, 6.115, 5.92], [5.998, 3.327, 10.199], [10.441, 2.784, 5.765], [6.279, 2.517, 5.901], [1.749, 6.162, 6.25], [7.219, 9.412, 6.78], [8.988, 1.961, 7.851], [2.409, 8.19, 12.867], [8.251, 9.216, 11.724], [2.459, 2.173, 5.2], [8.832, 9.543, 6.881], [4.471, 4.029, 13.956], [4.56, 8.169, 11.095], [8.795, 6.728, 11.022], [1.575, 3.114, 11.476], [9.32, 8.074, 6.484], [2.61, 7.685, 8.57], [4.846, 8.746, 6.241], [6.202, 2.205, 7.5], [6.778, 5.261, 6.702], [9.161, 7.928, 12.02], [9.443, 6.507, 6.856], [8.201, 0.917, 10.241], [1.989, 0.442, 11.832], [1.699, 2.822, 7.692], [9.465, 6.393, 8.488], [7.808, 2.2, 5.45], [0.948, 4.635, 11.63], [6.034, 6.11, 10.35], [3.26, 8.761, 6.017], [0.242, 4.971, 10.203], [5.09, 1.649, 5.185], [9.194, 1.832, 6.226], [2.861, 1.624, 9.766], [1.821, 7.544, 11.469], [9.324, 9.931, 8.379], [8.232, 4.517, 10.035], [3.969, 6.852, 8.883], [2.619, 8.9, 7.495], [6.53, 4.688, 8.201], [0.287, 8.104, 11.847], [7.462, 0.984, 14.477], [3.077, 2.262, 8.328], [6.088, 8.315, 7.147], [6.265, 6.781, 6.657], [9.336, 5.659, 9.899], [6.729, 2.388, 14.762], [3.602, 1.123, 5.67], [6.493, -0.258, 14.74], [8.343, 5.433, 6.357], [1.749, 6.509, 7.858], [9.225, 7.461, 13.583], [10.541, 4.772, 12.912], [5.746, 3.326, 8.578], [9.354, 0.922, 9.097], [5.175, 7.394, 9.853], [5.972, 8.356, 8.78], [3.092, 10.142, 5.167], [4.138, 3.494, 8.428], [7.138, 8.89, 20.034], [0.575, 7.216, 21.641], [0.624, 8.967, 23.596], [8.824, 0.869, 15.393], [1.99, 8.965, 22.121], [1.762, 6.679, 15.089], [4.102, 1.401, 13.472], [7.238, 1.958, 22.139], [0.627, 7.383, 19.488], [5.827, 0.213, 21.651], [6.188, 8.683, 15.97], [4.248, 0.603, 18.584], [9.83, 3.71, 23.231], [2.09, 7.491, 18.041], [8.682, 8.963, 23.661], [0.304, 3.528, 19.452], [1.337, 5.451, 19.848], [8.35, 3.708, 21.852], [7.922, 1.072, 12.891], [7.238, 5.46, 22.139], [3.425, 8.963, 23.655], [8.684, 5.463, 23.661], [1.989, 1.964, 22.118], [9.83, 9.066, 19.823], [8.438, 8.822, 18.375], [4.425, 5.501, 16.157], [7.285, 5.044, 15.496], [7.242, 8.96, 22.134], [1.857, 9.069, 19.994], [6.778, 7.539, 17.77], [5.868, 1.959, 23.611], [5.823, 3.708, 21.653], [1.988, 5.465, 22.12], [3.104, 7.216, 21.837], [9.248, 4.009, 18.459], [8.353, 7.21, 21.847], [9.828, 7.212, 23.231], [5.718, 3.856, 19.519], [4.361, 8.938, 16.656], [5.824, 7.204, 21.652], [8.683, 1.958, 23.664], [9.83, 0.212, 23.23], [5.869, 5.457, 23.612], [3.179, 9.248, 18.204], [0.573, 3.714, 21.639], [5.874, 0.095, 19.517], [7.034, -0.101, 17.928], [6.97, 5.489, 19.966], [0.626, 1.965, 23.596], [2.882, 2.026, 18.046], [6.672, 1.996, 19.906], [4.571, 3.713, 23.233], [5.868, 8.961, 23.602], [5.811, 7.2, 19.55], [4.531, 5.802, 19.059], [3.107, 0.213, 21.835], [9.735, 1.75, 19.613], [4.572, 7.212, 23.233], [6.442, 3.625, 17.661], [4.61, 8.808, 19.558], [0.475, 0.236, 19.477], [3.103, 3.717, 21.837], [0.624, 5.463, 23.597], [5.757, 3.909, 15.783], [0.578, 0.218, 21.639], [4.573, 0.212, 23.231], [1.803, 1.88, 19.968], [1.355, 3.312, 17.752], [8.355, 0.211, 21.844], [0.732, 7.923, 14.115], [3.426, 1.964, 23.648], [3.426, 5.466, 23.652], [2.854, 2.7, 14.396], [4.028, 10.008, 12.35], [2.849, 5.411, 17.762], [1.815, 0.226, 17.844], [9.581, 7.101, 18.262], [3.95, 6.308, 14.216], [8.484, 5.216, 13.652], [3.824, 2.559, 16.269], [5.948, 0.327, 11.471], [3.904, 3.388, 19.035], [8.228, 2.01, 17.989], [0.308, 9.527, 15.179], [8.414, 8.81, 16.168], [5.765, 2.571, 12.518], [2.042, 5.931, 11.638], [9.756, -0.144, 17.595], [0.234, 1.293, 9.89], [8.069, 5.545, 17.568]]}, "run_times": ["melt and quench of 2 cells with the learned potential PET-MAD, 64 runs (162 atoms): 3,067 to 6,773 s each on 4 vCPUs (AMD EPYC, Intel Xeon).", "r²SCAN relaxation, 128 runs (162 atoms): 112 to 903 s each on 16 vCPUs (AMD EPYC, Intel Xeon).", "HSE06 single point, 4 runs (162 atoms): 463 to 796 s each on 16 vCPUs (AMD EPYC)."]}